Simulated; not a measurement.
{"formula": "Ba3Pd4Zn2", "space_group": "C2/m", "property": "Bader charges", "method": {"name": "r²SCAN, with Bader's analysis of the density", "program": "our DFT code", "known_error": "In our tests on over 100 crystals, our DFT code's and VASP's mean charges of an element differed by 0.01 e in the median, and by about 0.3 e at most, in perchlorates, where our DFT code's match a calculation with all the electrons."}, "notes": ["A Bader charge is not an oxidation state: in a salt it's usually smaller, and in an alloy it also counts how the atoms share the space.", "Our own script averages the atoms' charges, and gives any maximum of the density on a bond between two like atoms of a non-metal or metalloid to those atoms.", "Electrons between the atoms, as in an electride, count as an atom's unless the density has a maximum there."], "values": {"mean_charges_e": {"Ba": 1.22, "Pd": -0.91, "Zn": -0.01}, "mean_basin_volumes_Å3": {"Ba": 27.9, "Pd": 27.8, "Zn": 18.9}}, "structure": {"cell": {"a": 11.982, "b": 4.479, "c": 9.319, "beta": 111.25}, "sites": [["Ba", "2a", 0, 0, 0], ["Ba", "4i", 0.3773, 0, 0.3114], ["Pd", "4i", 0.1625, 0, 0.43], ["Pd", "4i", 0.2775, 0, 0.9325], ["Zn", "4i", 0.3367, 0, 0.6968]], "relaxed_in": "r²SCAN", "starting_structure": "a calculated one from the Alexandria database"}, "ground_state": {"method": "r²SCAN", "program": "our DFT code", "energy_above_hull_meV_per_atom": 43, "magnetic_order": "none"}, "notes_on_the_results": {"notes": ["The remaining notes are on the crystal's structure and ground state.", "Another structure of this formula, one built by analogy with a form of Ba₃Pd₄In₂, in space group C2/m too but with its atoms arranged differently, lies 15 meV per atom below the crystal."]}, "run_times": {"this_property": ["Our DFT code, r²SCAN single point with Bader charges (9 atoms, 480 k-points): 9 s on 16 vCPUs (AMD EPYC)."]}}